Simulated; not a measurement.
{"formula": "Sr2PtHfO6", "space_group": "C2/m", "property": "phonon spectrum", "method": {"name": "harmonic phonons by finite displacements in r²SCAN", "program": "Our DFT code for the forces and phonopy 4.13 for the dynamical matrices, with our own scripts for the force constants, their interpolation and the sums", "known_error": "In our tests of r²SCAN, 11 of 136 crystals with a measured structure had an imaginary mode, and in 7 crystals whose lowest mode was at 20i to 73i cm⁻¹, VASP's lay within 9 cm⁻¹ of it. Those tests had phonopy's usual interpolation, and not this one, which hasn't been tested against measurement. It's least sure for the softest sound waves, which it can make too stiff or too soft, above all in layers, chains or molecules."}, "notes": ["The force constants are from frozen waves at 6 distinct wavevectors, on a superlattice that is at least 11 Å across.", "The LO–TO splitting is from Born charges and ε∞ found by perturbation theory in our DFT code with r²SCAN.", "The zone's boundary is listed only where a wave doubles the cell.", "A negative frequency is an imaginary one.", "Wavevectors q are in the reciprocal axes of the conventional cell.", "The values leave out spin–orbit coupling.", "The remaining notes are on the crystal's structure and ground state.", "In our tests on compounds of Rh, Ir, Pd, Pt or Au with oxygen or a halogen, the gap in r²SCAN was typically 30 to 50% narrower than HSE06's, which may itself be too wide."], "caution": "Some of these results are doubtful; see the notes after them.", "structure": {"cell": {"a": 9.821, "b": 5.658, "c": 5.724, "beta": 125.46}, "sites": [["Sr", "4i", 0.2515, 0, 0.7564], ["Pt", "2a", 0, 0, 0], ["Hf", "2d", 0, 0.5, 0.5], ["O", "4i", 0.247, 0, 0.3093], ["O", "8j", 0.0334, 0.247, 0.7862]], "relaxed_in": "r²SCAN", "starting_structure": "a calculated one, made by putting other elements into a structure from the Materials Project or the Crystallography Open Database and relaxing it with the learned potential PET-OMat"}, "values": {"has_imaginary_modes": true, "most_imaginary_frequency_cm-1": -54, "most_imaginary_at": "q = (1, 0, 0)", "highest_frequency_cm-1": 822, "optical_frequencies_at_gamma_cm-1": [59, 78, 118, 127, 133, 134, 143, 147, 206, 210, 212, 213, 271, 281, 319, 331, 339, 347, 358, 365, 375, 596, 599, 613, 728, 731, 815], "frequencies_at_zone_boundary_cm-1": {"q = (1, 0, 0)": [-54, 81, 87, 106, 116, 122, 135, 137, 145, 156, 184, 199, 216, 230, 262, 284, 298, 315, 324, 328, 334, 368, 398, 403, 597, 598, 612, 731, 764, 814], "q = (1, 0, 1/2)": [68, 88, 100, 102, 116, 122, 131, 144, 168, 172, 182, 185, 191, 208, 241, 257, 284, 312, 319, 332, 349, 376, 402, 421, 653, 655, 706, 709, 770, 814], "q = (0, 0, 1/2)": [73, 91, 92, 101, 106, 130, 142, 144, 163, 165, 172, 189, 191, 243, 245, 247, 286, 293, 324, 324, 349, 375, 405, 423, 654, 655, 706, 709, 771, 814], "q = (1/2, 1/2, 0)": [75, 92, 97, 105, 112, 132, 150, 153, 168, 172, 179, 185, 206, 224, 242, 280, 287, 301, 309, 332, 360, 378, 382, 403, 652, 656, 704, 715, 767, 813], "q = (1/2, 1/2, 1/2)": [85, 91, 96, 100, 102, 119, 124, 130, 146, 180, 186, 209, 214, 244, 260, 282, 292, 297, 314, 330, 344, 349, 399, 406, 596, 599, 611, 728, 771, 812]}, "dispersion_cm-1": {"(ζ, 0, 0)": {"ζ = 0": [0, 0, 0, 59, 78, 118, 133, 134, 143, 146, 148, 206, 212, 213, 241, 271, 281, 326, 331, 347, 358, 365, 375, 382, 599, 613, 728, 731, 750, 815], "ζ = 1/2*": [-32, 58, 77, 114, 114, 116, 132, 133, 139, 153, 156, 197, 226, 229, 244, 251, 295, 321, 328, 338, 345, 380, 388, 393, 608, 620, 674, 736, 766, 821], "ζ = 1": [-54, 81, 87, 106, 116, 122, 135, 137, 145, 156, 184, 199, 216, 230, 262, 284, 298, 315, 324, 328, 334, 368, 398, 403, 597, 598, 612, 731, 764, 814]}, "(0, ζ, 0)": {"ζ = 0": [0, 0, 0, 59, 78, 127, 133, 134, 143, 144, 147, 206, 210, 213, 239, 272, 288, 319, 339, 347, 358, 365, 368, 375, 596, 613, 728, 731, 758, 815], "ζ = 1/2*": [70, 84, 99, 109, 114, 126, 139, 154, 155, 160, 182, 198, 227, 232, 234, 286, 287, 297, 299, 345, 359, 365, 388, 399, 612, 648, 699, 707, 768, 816], "ζ = 1": [-54, 81, 87, 106, 116, 122, 135, 137, 145, 156, 184, 199, 216, 230, 262, 284, 298, 315, 324, 328, 334, 368, 398, 403, 597, 598, 612, 731, 764, 814]}, "(0, 0, ζ)": {"ζ = 0": [0, 0, 0, 59, 78, 118, 132, 133, 134, 143, 157, 206, 212, 212, 242, 271, 281, 331, 331, 342, 347, 365, 375, 400, 599, 601, 728, 731, 760, 815], "ζ = 1/4*": [51, 59, 96, 106, 114, 119, 131, 132, 135, 138, 142, 197, 220, 231, 235, 261, 282, 318, 321, 336, 348, 373, 390, 412, 623, 623, 721, 724, 764, 815], "ζ = 1/2": [73, 91, 92, 101, 106, 130, 142, 144, 163, 165, 172, 189, 191, 243, 245, 247, 286, 293, 324, 324, 349, 375, 405, 423, 654, 655, 706, 709, 771, 814]}}, "density_of_states": {"bin_width_cm-1": 50, "percent_of_modes": [1, 9, 18, 11, 9, 8, 12, 7, 4, 0, 0, 0, 7, 2, 4, 3, 3], "percent_imaginary": 0.1}, "mean_frequency_cm-1": null, "zero_point_energy_meV_per_atom": null, "vibrational_entropy_J_per_K_mol_atoms": null, "isochoric_heat_capacity_J_per_K_mol_atoms": null}, "ground_state": {"method": "r²SCAN", "program": "our DFT code", "energy_above_hull_meV_per_atom": 0, "magnetic_order": "none"}, "notes_on_the_results": {"notes": ["For the interpolation, each force constant, apart from the dipoles' part, which is summed by Ewald's method, is shared among its pair's periodic images, with weights that fall as the seventh power of their distance, and the shares are then adjusted to meet Born and Huang's conditions of rotational invariance and zero stress. That leaves the modes at the superlattice's own wavevectors as they were calculated.", "There are imaginary modes at 1 of the 6 wavevectors that were calculated. The lowest calculated mode is 54i cm⁻¹ at the zone-boundary point q = (1, 0, 0). It has 61% of its kinetic energy on O and 39% on Sr. O moves furthest. So the crystal would distort at 0 K, unless zero-point motion prevents it. Heat can make such a structure stable, which harmonic phonons can't show.", "The optical frequencies at Γ are without the shift of the longitudinal modes, which takes none above the highest.", "The sums over the modes don't count as values, since they need every mode to be real. With every imaginary mode, which is 0.1% of all, taken as a real one of the same size, the sums over the zone give a mean frequency of 316 cm⁻¹, a zero-point energy of 58.8 meV per atom, and at 298 K an entropy of 23.3 and a heat capacity of 20.0 J/(K·mol of atoms). The lowest gap in the spectrum runs from 424 to 596 cm⁻¹.", "The dispersion's lines are in the reciprocal axes of the conventional cell, and run from Γ up to the wave that doubles the primitive cell. A point with * is interpolated, which is least sure for the lowest branches, and can make a real mode imaginary, or an imaginary one real. At ζ = 0 the longitudinal modes have their shift for that direction."]}, "run_times": {"this_property": ["Our DFT code, r²SCAN single point, 23 runs (10 atoms, 192 k-points): 26 to 45 s each on 4 vCPUs (AMD EPYC), summing to 12 min.", "Our DFT code, r²SCAN single point, 62 runs (20 atoms, 96 k-points): 12 to 27 s each on 16 vCPUs (AMD EPYC), summing to 16 min.", "Our DFT code, r²SCAN DFPT permittivity and Born charges with their ground state (10 atoms, 5×5×5 k-mesh, further k-points of its own for the field's response): 27 s on 16 vCPUs (AMD EPYC).", "phonopy, phonon spectrum and thermal properties from given force constants (10 atoms): 6 s on 4 vCPUs (AMD EPYC).", "phonopy, phonon spectrum and thermal properties from given force constants (10 atoms): 23 s on 1 vCPU (Intel Xeon).", "phonopy, phonon density of states from given force constants (10 atoms): 10 s on 1 vCPU (Intel Xeon).", "phonopy, phonon dispersion from given force constants (10 atoms): 1 s on 1 vCPU (Intel Xeon).", "Together these used 5.2 vCPU-hours."]}}